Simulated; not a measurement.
{"formula": "PbGaBrCl2", "space_group": "P2_1/m", "property": "relaxed structure and formation energy", "method": {"name": "r²SCAN+rVV10", "program": "dft"}, "notes": ["A learned potential took the relaxation's first steps, and DFT finished it. No distortion of lower symmetry was looked for, except any that an order of spins or orbitals brings, so the crystal may be unstable against one.", "The values with spin–orbit coupling rest on a further run, with no atom moved. All the others leave it out. In our tests on four compounds of Pb, formation energies lay 0.12 eV per atom below measured enthalpies on average without the coupling, and 0.03 below with it.", "The hull is built from a list of measured and predicted phases of these elements, in the same method. Most of those were relaxed by a learned potential and then loosely by DFT, which in a few left the potential's cell as it was.", "Without spin–orbit coupling, which lowers free atoms of Tl, Pb, Bi and Po, the cohesive energy is too high.", "A label such as Cl1 counts that element's sites, in the structure's order.", "The formation energy is relative to fcc Pb, α-Ga, solid Br₂ and Cl₂ molecules.", "Our list of phases has no other structure of this formula, so none was compared.", "Without spin–orbit coupling, the gap in r²SCAN+rVV10 of a halide of Tl or Pb is typically about 10% too narrow.", "With spin–orbit coupling a gap in r²SCAN+rVV10 is usually too narrow, so it needn't be nearer the real one than the gap without."], "values": {"formation_energy_eV_per_atom": -1.011, "energy_above_hull_meV_per_atom": 133, "cohesive_energy_eV_per_atom": 3.06, "band_gap_eV": 3.16, "gap_is_direct": false, "least_direct_gap_eV": 3.28, "density_g_per_cm3": 4.38, "volume_Å3_per_atom": 32.46, "magnetic_order": "none", "formation_energy_with_spin_orbit_eV_per_atom": -0.949, "band_gap_with_spin_orbit_eV": 2.62, "least_direct_gap_with_spin_orbit_eV": 2.7, "dimensions_of_bonding": 3, "is_polar": false, "nearest_neighbours_Å": {"Ga–Cl": 2.71, "Pb–Cl": 2.88, "Pb–Br": 3.04}, "neighbours": {"Pb": "4 Cl (1 at 2.88, 2 at 2.94 and 1 at 3.07 Å) and 3 Br (2 at 3.04 and 1 at 3.17 Å)", "Ga": "3 Cl (1 at 2.71 and 2 at 2.78 Å) [GaCl₃, with angles of 77 and 104°; 1 more Cl at 3.33 Å]", "Br": "3 Pb (2 at 3.04 and 1 at 3.17 Å)", "Cl1": "3 Ga (1 at 2.71 and 2 at 2.78 Å) and 1 Pb at 3.07 Å", "Cl2": "3 Pb (1 at 2.88 and 2 at 2.94 Å)"}, "lowest_mixture_of_other_formulas": [{"formula": "PbBrCl", "space_group": "Pnma", "share_of_atoms": 0.6, "formation_energy_eV_per_atom": -1.278, "structure_is_from": "the Materials Project"}, {"formula": "GaCl2", "space_group": "C2/m", "share_of_atoms": 0.3, "formation_energy_eV_per_atom": -1.258, "structure_is_by_analogy": true}, {"formula": "Ga", "share_of_atoms": 0.1}], "energy_above_that_mixture_meV_per_atom": 133}, "structure": {"cell": {"a": 7.829, "b": 4.385, "c": 9.743, "beta": 104}, "sites": [["Pb", "2e", 0.2556, 0.25, 0.0553], ["Ga", "2e", 0.7359, 0.25, 0.497], ["Br", "2e", 0.6724, 0.25, 0.1394], ["Cl", "2e", 0.3851, 0.25, 0.3787], ["Cl", "2e", 0.9292, 0.25, 0.8414]], "relaxed_in": "r²SCAN+rVV10", "before_relaxation": {"source": "a calculated one from the Alexandria database", "space_group": "P2_1/m", "cell": {"a": 8.054, "b": 4.592, "c": 9.723, "beta": 103.39}, "sites": [["Pb", "2e", 0.2492, 0.25, 0.0525], ["Ga", "2e", 0.7205, 0.25, 0.4856], ["Br", "2e", 0.6662, 0.25, 0.1326], ["Cl", "2e", 0.3768, 0.25, 0.3804], ["Cl", "2e", 0.9286, 0.25, 0.845]]}}, "notes_on_the_results": {"notes": ["Through its 3 Br and 4 Cl, Pb shares edges with 6 Pb, and corners with 3 Ga. Through its 3 Cl, Ga shares edges with 2 Ga, and corners with 3 Pb and 2 Ga (Ga–Cl–Ga 104°).", "The GaCl₂ in the mixture lies 30 meV per atom below a measured form, which is in space group Pnna (COD 2107309).", "No moments survive from a start with parallel spins.", "The band gap is indirect, from Γ to the zone-boundary point k = (0.5, 0, −0.5). The least direct gap lies at the zone-boundary point k = (0, 0, 0.5). Here k is in the reciprocal axes of the conventional cell."], "on_the_method": {"known_error": "On compounds with a large volume per atom in our tests, it missed measured formation enthalpies by 0.06 eV per atom and volumes by 1.7% on average. Its competing phases and elements may have used any of our builds. Put on one zero, their energies agreed within 0.13 meV per atom in nine of ten, but about one magnetic run in fifty ended in another state."}}, "run_times": {"relaxation_and_ground_state": ["The learned potential PET-MAD, first guess at the structure, which DFT may not use (10 atoms): 11 s on 4 vCPUs (Intel Xeon).", "r²SCAN+rVV10 single point, 2 runs (10 atoms): 7 s (18 k-points) and 17 s (30 k-points, spin-polarised) on 4 vCPUs (Intel Xeon).", "r²SCAN+rVV10 relaxation, 2 runs (10 atoms): 11 s (120 k-points, 2 steps) and 13 s (30 k-points, 11 steps) on 16 vCPUs (Intel Xeon).", "r²SCAN+rVV10 single point with band energies (10 atoms, 32 k-points, bands at 89 k-points): 10 s on 16 vCPUs (Intel Xeon).", "r²SCAN+rVV10 single point with band energies (10 atoms, 32 k-points, bands at 26 k-points): 18 s on 4 vCPUs (Intel Xeon).", "r²SCAN+rVV10+SOC single point with band energies, 2 runs (10 atoms, 18 k-points): 10 s (bands at 12 k-points) and 11 s (with a search for the band edges over many further k-points) on 16 vCPUs (Intel Xeon).", "Together these used 18 vCPU-minutes."]}}